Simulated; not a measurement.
{"formula": "Sr2Hf3O8", "space_group": "C2/m", "property": "Seebeck coefficient against doping and temperature", "of": {"carriers": "electrons"}, "method": {"name": "Boltzmann equation at a constant relaxation time, on r²SCAN's bands with spin–orbit coupling", "program": "The DFT code and BoltzTraP2 26.3.1"}, "notes": ["BoltzTraP2 interpolated the bands from 277 k-points that symmetry leaves distinct, and misses further points near the edges by about 1 meV.", "Each mass is that of one parabolic band with as many electrons and the same conductivity or Seebeck coefficient.", "The values without an axis are for grains of all orientations side by side. In so low a symmetry the axes are the conductivity's principal ones, which are found anew at each doping and temperature.", "While one sign of carrier conducts, the coefficient depends on how the relaxation time changes with energy, and not on its length. The second set of values has scattering in proportion to the density of states, which in doped crystals missed measurements by more, nearly always falling short, and sometimes had the wrong sign.", "Doping only moves the Fermi level in the static crystal's bands, which is crude at 10²¹ per cm³. Phonon drag and polarons are left out, and whether the crystal can be so doped or so heated isn't calculated.", "The remaining notes are on the crystal's structure and ground state.", "The gap in r²SCAN is typically 20 to 30% too narrow, by our tests."], "caution": "Some of these results are doubtful; see the notes after them.", "values": {"net_doping_per_cm3": [1e+18, 1e+19, 1e+20, 1e+21], "seebeck_coefficient_microvolt_per_K": {"300 K": [-577, -380, -197, -66], "600 K": [-681, -483, -289, -122], "900 K": [-738, -540, -344, -162]}, "seebeck_coefficient_with_scattering_by_density_of_states_microvolt_per_K": {"300 K": [-504, -308, -130, -28], "600 K": [-605, -408, -217, -72], "900 K": [-669, -471, -277, -113]}, "seebeck_coefficient_by_axis_microvolt_per_K": {"best conducting": {"300 K": [-552, -356, -172, -82], "600 K": [-718, -520, -323, -144], "900 K": [-768, -570, -372, -182]}, "second": {"300 K": [-620, -423, -233, -46], "600 K": [-647, -449, -256, -97], "900 K": [-705, -507, -312, -136]}, "third": {"300 K": [-570, -374, -191, -51], "600 K": [-664, -466, -270, -92], "900 K": [-706, -507, -310, -121]}}, "conductivity_over_relaxation_time_1e18_per_ohm_m_s": {"300 K": [0.023, 0.23, 2.3, 20], "600 K": [0.021, 0.21, 2.1, 19], "900 K": [0.019, 0.19, 1.9, 17]}, "conductivity_over_relaxation_time_by_axis_1e18_per_ohm_m_s": {"best conducting": {"300 K": [0.034, 0.34, 3.2, 32], "600 K": [0.028, 0.28, 2.9, 31], "900 K": [0.03, 0.3, 3.0, 31]}, "second": {"300 K": [0.021, 0.22, 2.5, 19], "600 K": [0.025, 0.25, 2.4, 17], "900 K": [0.019, 0.19, 1.9, 15]}, "third": {"300 K": [0.012, 0.12, 1.2, 9.0], "600 K": [0.01, 0.1, 1.0, 7.7], "900 K": [0.0083, 0.083, 0.81, 6.5]}}, "fermi_level_above_the_conduction_band_bottom_eV": {"300 K": [-0.1, -0.04, 0.03, 0.17], "600 K": [-0.27, -0.15, -0.02, 0.15], "900 K": [-0.46, -0.29, -0.1, 0.12]}, "conductivity_mass_in_electron_masses": {"300 K": [1.3, 1.2, 1.2, 1.4], "600 K": [1.3, 1.3, 1.3, 1.5], "900 K": [1.5, 1.5, 1.5, 1.6]}, "seebeck_mass_in_electron_masses": {"300 K": [1.9, 1.9, 2.0, 2.2], "600 K": [2.1, 2.1, 2.2, 2.3], "900 K": [2.2, 2.2, 2.2, 2.3]}, "highest_power_factor_over_relaxation_time_1e10_W_per_m_K2_s": {"300 K": 11, "600 K": 28, "900 K": 45}, "doping_at_that_power_factor_per_cm3": {"300 K": 3e+20, "600 K": 8e+20, "900 K": 1e+21}, "seebeck_coefficient_at_that_power_factor_microvolt_per_K": {"300 K": -122, "600 K": -139, "900 K": -162}, "gap_of_these_bands_eV": 4.85}, "structure": {"cell": {"a": 11.859, "b": 6.515, "c": 5.451, "beta": 110.71}, "sites": [["Sr", "4i", 0.2798, 0, 0.8409], ["Hf", "2a", 0, 0, 0], ["Hf", "4h", 0, 0.2629, 0.5], ["O", "4i", 0.0961, 0, 0.4071], ["O", "4i", 0.3969, 0, 0.5445], ["O", "8j", 0.1027, 0.2169, 0.8912]], "relaxed_in": "r²SCAN", "starting_structure": "a calculated one from the Alexandria database"}, "ground_state": {"method": "r²SCAN", "program": "dft", "energy_above_hull_meV_per_atom": 69, "magnetic_order": "none"}, "notes_on_the_results": {"notes": ["The bands have a gap of 4.85 eV, against a gap of 4.85 eV without spin–orbit coupling.", "Within 0.3 eV of their bottom, the conduction bands have minima at the zone-boundary point k = (0, 0, 0.5) (one valley), at Γ (one valley, 0.04 eV higher) and at a point near k = (0.11, 0, 0.35) (2 valleys, 0.20 eV higher). Here k is in the reciprocal axes of the conventional cell. Valleys with a barrier of under 15 meV between them count as one.", "The highest power factor is sought among the dopings of 10¹⁷ to 10²¹ per cm³ that give the coefficient the carriers' own sign, and leave the Fermi level within 0.5 eV of the gap. At 900 K it is still rising at one of those limits."], "on_the_method": {"known_error": "In our only tests with gaps over 1 eV in r²SCAN, on three oxides and TiCoSb, whose gaps reach 2.2 eV, it fell short of all 14 measured coefficients, typically by a third."}}, "run_times": {"this_property": ["r²SCAN+SOC single point with band energies, 3 runs (13 atoms, 48 k-points): from 15 s (bands at 15 k-points) to 55 s (bands at 235 k-points) on 16 vCPUs (AMD EPYC), summing to 91 s.", "BoltzTraP2, band interpolation and Boltzmann transport (13 atoms, 14 bands, 277 irreducible k-points): 10 s on 4 vCPUs (AMD EPYC).", "BoltzTraP2, band interpolation and search for valleys (13 atoms, 14 bands, 277 irreducible k-points): 5 s on 4 vCPUs (AMD EPYC).", "Together these used 25 vCPU-minutes."]}}